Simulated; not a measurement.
{"formula": "Au7Al2Sn2", "space_group": "P-1", "property": "Mössbauer parameters", "of": {"nucleus": "197Au"}, "method": {"name": "r²SCAN", "program": "dft", "known_error": "Those of linear gold(I) were 11 to 38% too small, and those of square-planar gold(III) up to 1.9 mm/s off, most of all where the measured one is near zero."}, "notes": ["Spin–orbit coupling is left out, which can move the gradients at and beside Au and Sn. In our tests it moved some heavy elements' by next to nothing, and Bi's in Bi₂Se₃ by over half.", "Where the asymmetry is near 1, the signs and Vzz's axis say little.", "The line was fitted to shifts from −1.47 to +2.45 mm/s, so one outside that range may be further off."], "caution": "Some of these results are doubtful; see the notes after them.", "values": {"sites": {"Au1": {"isomer_shift_mm_per_s": null, "quadrupole_splitting_mm_per_s": 2.41, "Vzz_1e21_V_per_m2": 22.5, "asymmetry": 0.24, "Vzz_axis": "at 62° to its shortest bond (to Al)"}, "Au2": {"isomer_shift_mm_per_s": null, "quadrupole_splitting_mm_per_s": -1.4, "Vzz_1e21_V_per_m2": -11.7, "asymmetry": 0.91, "Vzz_axis": "at 85° to its shortest bond (to Al)"}, "Au3": {"isomer_shift_mm_per_s": null, "quadrupole_splitting_mm_per_s": 2.03, "Vzz_1e21_V_per_m2": 17.7, "asymmetry": 0.71, "Vzz_axis": "at 81° to its shortest bond (to Al)"}, "Au4": {"isomer_shift_mm_per_s": null, "quadrupole_splitting_mm_per_s": -1.45, "Vzz_1e21_V_per_m2": -12.0, "asymmetry": 0.96, "Vzz_axis": "at 42° to its shortest bond (to Al)"}}}, "structure": {"cell": {"a": 5.468, "b": 6.193, "c": 7.172, "alpha": 112.1, "beta": 93.76, "gamma": 104.26}, "sites": [["Au", "1a", 0, 0, 0], ["Au", "2i", 0.091, 0.284, 0.4236], ["Au", "2i", 0.2439, 0.4765, 0.0283], ["Au", "2i", 0.3816, 0.0936, 0.6792], ["Al", "2i", 0.1177, 0.8317, 0.293], ["Sn", "2i", 0.4367, 0.6784, 0.7381]], "relaxed_in": "r²SCAN", "starting_structure": "a calculated one from the Alexandria database"}, "ground_state": {"method": "r²SCAN", "program": "dft", "energy_above_hull_meV_per_atom": 62, "magnetic_order": "none"}, "notes_on_the_results": {"notes": ["The parameters are for atoms at rest. Velocities are for the γ ray of 77.3 keV. The splitting has the sign of eQVzz, for the ground level's tabulated quadrupole moment Q of +547 mb (Stone, IAEA, INDC(NDS)-0833, 2021). A site's number counts its element's sites in the structure's order.", "At Au1 the isomer shift comes out as +1.65 mm/s.", "At Au2 the isomer shift comes out as +3.31 mm/s.", "At Au2, a coarser mesh of k-points changes the quadrupole splitting by 0.06 mm/s.", "At Au3 the isomer shift comes out as +2.12 mm/s.", "At Au4 the isomer shift comes out as +1.93 mm/s.", "By Löwdin's projections in the DFT code, Au1's d orbitals hold 9.73 electrons, and dxy + dx²−y² − (dxz + dyz)/2 − dz² is −0.05, with z along the axis of Vzz; Au3's d orbitals hold 9.66 electrons, and dxy + dx²−y² − (dxz + dyz)/2 − dz² is −0.02, with z along the axis of Vzz; Au4's d orbitals hold 9.67 electrons, and dxy + dx²−y² − (dxz + dyz)/2 − dz² is +0.03, with z along the axis of Vzz. These counts move charge from anions to cations, so they compare only between sites with like neighbours, and to about 0.03 electron. A positive imbalance makes Vzz more positive, but uneven p orbitals, which aren't counted, often outweigh it.", "The isomer shift is against a source in Pt, from the density at the nucleus by a straight line that is fitted to the measured shifts of 12 sites. It misses those by nearly a fifth of their range, so the shift isn't given as a value."]}, "run_times": {"this_property": ["r²SCAN single point with electric field gradients (11 atoms, 960 k-points): 43 s on 16 vCPUs (Intel Xeon).", "r²SCAN single point with electric field gradients on a coarser k-mesh as a check (11 atoms, 432 k-points): 78 s on 4 vCPUs (Intel Xeon).", "r²SCAN single point (11 atoms, 432 k-points): 32 s on 16 vCPUs (AMD EPYC).", "Together these used 25 vCPU-minutes."]}}